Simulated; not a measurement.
{"formula": "In14BiSb", "space_group": "Amm2", "property": "Bader charges", "method": {"name": "r²SCAN, with Bader's analysis of the density", "program": "our DFT code", "known_error": "In our tests on over 100 crystals, our DFT code's and VASP's mean charges of an element differed by 0.01 e in the median, and by about 0.3 e at most, in perchlorates, where our DFT code's match a calculation with all the electrons."}, "notes": ["Sites are numbered by element in the order of the structure's list, and are given only where an element's atoms differ by 0.05 e or more.", "A Bader charge is not an oxidation state: in a salt it's usually smaller, and in an alloy it also counts how the atoms share the space.", "Our own script averages the atoms' charges, and gives any maximum of the density on a bond between two like atoms of a non-metal or metalloid to those atoms.", "Electrons between the atoms, as in an electride, count as an atom's unless the density has a maximum there.", "The values leave out spin–orbit coupling."], "caution": "The crystal's structure or ground state is in some doubt; see the notes after the results.", "values": {"mean_charges_e": {"In": 0.04, "Bi": -0.15, "Sb": -0.42}, "charges_of_unlike_sites_e": {"In1": 0.03, "In2": 0.0, "In3": 0.01, "In4": 0.04, "In5": 0.02, "In6": 0.0, "In7": 0.1}, "mean_basin_volumes_Å3": {"In": 27.0, "Bi": 32.1, "Sb": 32.0}}, "structure": {"cell": {"a": 7.675, "b": 6.436, "c": 17.886}, "sites": [["In", "2a", 0, 0, 0.0047], ["In", "2a", 0, 0, 0.5], ["In", "4c", 0.2495, 0, 0.6311], ["In", "4c", 0.2595, 0, 0.1359], ["In", "4d", 0, 0.2495, 0.2427], ["In", "4e", 0.5, 0.2496, 0.0176], ["In", "8f", 0.2369, 0.2502, 0.3854], ["Bi", "2b", 0.5, 0, 0.7696], ["Sb", "2b", 0.5, 0, 0.2726]], "relaxed_in": "r²SCAN", "starting_structure": "a calculated one from the Alexandria database"}, "ground_state": {"method": "r²SCAN", "program": "our DFT code", "energy_above_hull_meV_per_atom": 68, "magnetic_order": "none"}, "notes_on_the_results": {"notes": ["The remaining notes are on the crystal's structure and ground state.", "The crystal's relaxation moved far from the starting structure."]}, "run_times": {"this_property": ["Our DFT code, r²SCAN single point with Bader charges (16 atoms, 240 k-points): 44 s on 16 vCPUs (Intel Xeon)."]}}